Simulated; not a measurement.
{"formula": "BaLaSb2Se6", "space_group": "P2_1/c", "property": "effective masses", "method": {"name": "r²SCAN+rVV10 without spin–orbit coupling or phonons, as the bare bands' conductivity masses, averaged over each edge's carriers at 300 K", "program": "The DFT code and BoltzTraP2 26.3.1", "known_error": "In our tests against HSE06 with spin–orbit coupling, r²SCAN's mean masses were 8% off for the electrons of 12 semiconductors and 13% off for the holes of nine, which were mostly too light."}, "notes": ["A carrier's mass is the harmonic mean over directions.", "The distance to the next band is the least at one k-point, among the states within 0.1 eV of the edge.", "Spin–orbit coupling on its heavy atoms can change the masses markedly.", "Coordinates of k are in the reciprocal axes of the conventional cell.", "The remaining notes are on the crystal's structure and ground state.", "Without spin–orbit coupling, a narrow gap in r²SCAN+rVV10 of a compound of Sb, Te, Hg or Tl can be too wide as well as too narrow."], "values": {"electron_mass_mₑ": 0.52, "electron_masses_by_direction_mₑ": {"at 6° from the normal to the bc plane": 0.2, "at 6° from c": 1.7, "along b": 12}, "electron_density_of_states_mass_mₑ": 1.6, "effective_density_of_conduction_states_at_300_K_per_cm3": 4.9e+19, "conduction_bottom_at": "near k = (0.01, 0.02, 0.46)", "distance_to_the_next_conduction_band_eV": 0.0, "hole_mass_mₑ": 0.95, "hole_masses_by_direction_mₑ": {"at 32° from [10−1]": 0.42, "at 29° from [101]": 1.7, "along b": 4.9}, "hole_density_of_states_mass_mₑ": 2.0, "effective_density_of_valence_states_at_300_K_per_cm3": 7.1e+19, "valence_top_at": "zone-boundary point k = (0.5, 0, 0)", "distance_to_the_next_valence_band_eV": 0.0}, "structure": {"cell": {"a": 4.397, "b": 15.309, "c": 16.874, "beta": 92.68}, "sites": [["Ba", "4e", 0.2378, 0.2101, 0.3273], ["La", "4e", 0.2046, 0.1268, 0.5929], ["Sb", "4e", 0.202, 0.6304, 0.4732], ["Sb", "4e", 0.2303, 0.5263, 0.6967], ["Se", "4e", 0.1692, 0.5337, 0.2055], ["Se", "4e", 0.1943, 0.0875, 0.9104], ["Se", "4e", 0.2465, 0.1715, 0.1281], ["Se", "4e", 0.2686, 0.7086, 0.0226], ["Se", "4e", 0.2797, 0.6734, 0.7791], ["Se", "4e", 0.3269, 0.0137, 0.4418]], "relaxed_in": "r²SCAN+rVV10", "starting_structure": "a calculated one from the Materials Project"}, "ground_state": {"method": "r²SCAN+rVV10", "program": "dft", "energy_above_hull_meV_per_atom": 0, "magnetic_order": "none"}, "run_times": {"this_property": ["r²SCAN+rVV10 single point with band energies, 7 runs (40 atoms, 24 k-points): from 19 s (bands at 2 k-points) to 5.7 min (bands at 320 k-points) on 16 vCPUs (AMD EPYC), summing to 21 min.", "BoltzTraP2, band interpolation and Boltzmann transport (40 atoms, 8 bands, 644 irreducible k-points): 9 s on 4 vCPUs (AMD EPYC).", "Together these used 5.6 vCPU-hours."]}}